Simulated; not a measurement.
{"material": "Pm-3n V₃Sb(111) on R-3m MoB₂(01-12)", "family": "joints between two conductors", "design": {"substrate": "MoB2", "film": "V3Sb", "fit": 1}, "method": "One abrupt interface between two stoichiometric slabs in vacuum, at 0 K, with the film strained to the substrate. Indices are on the axes of each space group's standard setting. Each crystal was relaxed beforehand in r²SCAN+rVV10 in VASP. The learned potential PET-MAD ranked its faces and endings, and with D3 chose the arrangement, and but for magnetic metals and some other magnets set the film's thinning and inner displacements and each slab's far face, which DFT holds as they are. r²SCAN+rVV10 in our DFT code (PAW, 480 eV, dipole correction) relaxed up to 6 Å on each side of the interface, and the same atoms of each slab alone, for up to three pairs of endings. The values are those of the pair with the highest work of separation less the cost of its two cuts, which is the potential's less what the bare slabs gain in DFT.", "check_against_measurements": {"summary": "The works were compared with published values for 30 pairs. The 6 pairs of solid elements, whose values rest on estimated surface energies, were 0.27 J/m² off (root mean square), but the 24 of a metal on a carbide, nitride or boride, mostly measured as liquid drops and then raised by 28% (the median by which the solid metals' calculated surface energies exceed their liquids' measured surface tensions), were 1.3 J/m² too high on average, and their differences hardly beat predicting none (1.15 against 1.26 J/m²). The work functions of 41 faces, nearly all of elements, were 0.31 eV off, and 0.11 eV too low on average. Works between other compounds, and the distance, are unchecked. About a fifth of the library was added after this comparison: most of its magnets, ordered alloys and semimetals, every crystal of over 24 atoms, and those with Pr, Nd or a noble gas.", "properties": {"work of separation": {"bar": "missed, with an error in a change of 1.18 J/m², against a bar of 0.45 and 1.44 for predicting no change", "least_change_taken_as_resolved": "1.45 J/m²"}, "contact potential": {"bar": "missed, with an error in a change of 0.41 eV, against a bar of 0.30 and 0.82 for predicting no change", "least_change_taken_as_resolved": "0.45 eV"}}}, "warnings": ["Nothing tests how far the two crystals would react in time, or whether this interface could be grown. Other faces, endings or oxygen contents can give very different values."], "caution": "Some of these results are doubtful; see the notes after them.", "substrate": {"formula": "MoB2", "space_group": "R-3m", "lattice_lengths_A": [3.009, 3.009, 20.905], "face": "(01-12)", "cells_in_the_ending": 1, "outer_planes_before_relaxing": "Mo, B₂ at 0.5 Å, B₂ at 1.3 Å, Mo at 1.8 Å", "on_the_relaxed_bare_face": "each element's outermost atom lies at a depth of 0.0 Å for Mo and 0.2 Å for B", "bare_work_function_eV": 4.26}, "film": {"formula": "V3Sb", "space_group": "Pm-3n", "lattice_lengths_A": [4.899, 4.899, 4.899], "face": "(111)", "cells_in_the_ending": 1, "outer_planes_before_relaxing": "V₃, Sb at 0.7 Å, V₃ at 1.4 Å, Sb at 2.1 Å", "on_the_relaxed_bare_face": "each element's outermost atom lies at a depth of 0.0 Å for V and 0.3 Å for Sb", "note": "The lattice lengths are the unstrained crystal's, and the bare levels the strained film's.", "bare_work_function_eV": 3.9}, "fit": "2 cells of V₃Sb(111) on 4 of MoB₂(01-12), with [10-1] along [01-1-1], in 86.5 Å² and 192 atoms; the film is strained by +3.7% and +0.3% in the plane and −1.4% along its normal", "values": {"work_of_separation_J_per_m2": 5.0, "shortest_distance_across_A": 2.13, "contact_potential_eV": -0.37}, "standard_errors": {}, "definitions": {"work_of_separation_J_per_m2": "The energy to part the interface into two relaxed slabs, with the film still strained.", "shortest_distance_across_A": "The shortest distance between an atom of the substrate and one of the film.", "contact_potential_eV": "The film's work function less the substrate's, on the bare faces that join."}, "search": ["the learned potential PET-MAD, with D3's dispersion, relaxed 32 placings of 2 pairs of endings, and has a work of separation of 5.27 J/m² for this one", "MoB₂ ends, before relaxing and in one cell of its face, in Mo, B₂ at 0.5 Å, B₂ at 1.3 Å, Mo at 1.8 Å", "V₃Sb ends, before relaxing and in one cell of its face, in V₃, Sb at 0.7 Å, V₃ at 1.4 Å, Sb at 2.1 Å"], "other_endings": [], "bonding": "shortest distance across 2.13 Å (V–B, the film's atom first); contacts within 1.17 times their covalent radii and 0.7 Å of both atoms' shortest: V–B 28.9 per nm² at 2.13–2.42 Å, V–Mo 12.7 per nm² at 2.52–3.11 Å, Sb–Mo 2.3 per nm² at 2.58–3.12 Å", "structure": {"cell_A": [[0.0, 7.182, 0.0], [-12.038, 0.0, 0.0], [0.0, 0.0, 38.4]], "symbols": "Mo B B B B Mo Mo B B B B Mo Mo B B B B Mo Mo B B B B Mo Mo B B B B Mo Mo B B B B Mo Mo B B B B Mo Mo B B B B Mo Mo B B B B Mo Mo B B B B Mo Mo B B B B Mo Mo B B B B Mo Mo B B B B Mo Mo B B B B Mo Mo B B B B Mo Mo B B B B Mo Mo B B B B Mo Mo B B B B Mo Mo B B B B Mo Mo B B B B Mo Sb V V V Sb V V V Sb V V V Sb V V V Sb V V V Sb V V V Sb V V V Sb V V V Sb V V V Sb V V V Sb V V V Sb V V V Sb V V V Sb V V V Sb V V V Sb V V V Sb V V V Sb V V V", "substrate_atoms": 120, "positions_from_the_learned_potential_A": [[-7.53, 2.58, 6.89], [-6.02, 4.21, 7.14], [-7.53, 0.44, 7.61], [-6.02, 1.18, 7.87], [-7.52, 4.58, 7.83], [-6.02, 6.18, 8.51], [-6.02, 3.13, 9.25], [-7.52, 4.82, 9.67], [-6.02, 0.98, 9.81], [-7.53, 1.8, 10.47], [-6.02, 5.08, 10.52], [-7.52, 6.81, 10.98], [-7.52, 3.75, 11.76], [-6.02, 5.48, 12.23], [-7.52, 1.61, 12.3], [-9.03, 2.42, 12.99], [-7.52, 5.74, 13.06], [-6.02, 0.27, 13.53], [-9.02, 4.4, 14.3], [-7.52, 6.12, 14.74], [-6.02, 2.23, 14.82], [-7.53, 3.05, 15.49], [-9.04, 6.37, 15.58], [-7.53, 0.89, 16.0], [-7.54, 5.03, 16.79], [-6.02, 6.69, 17.3], [-7.52, 2.86, 17.34], [-8.99, 3.74, 17.99], [-7.51, 6.98, 18.08], [-6.02, 1.45, 18.41], [-4.52, 2.58, 6.89], [-3.01, 4.21, 7.14], [-4.52, 0.44, 7.61], [-3.01, 1.18, 7.87], [-4.51, 4.58, 7.83], [-3.01, 6.18, 8.51], [-3.01, 3.13, 9.25], [-4.52, 4.82, 9.67], [-3.01, 0.98, 9.81], [-4.52, 1.8, 10.47], [-3.01, 5.08, 10.52], [-4.51, 6.81, 10.98], [-4.51, 3.75, 11.76], [-3.01, 5.48, 12.23], [-4.51, 1.61, 12.3], [-6.02, 2.42, 12.99], [-4.51, 5.74, 13.06], [-3.01, 0.27, 13.53], [-6.02, 4.39, 14.28], [-4.51, 6.11, 14.74], [-3.0, 2.23, 14.82], [-4.52, 3.05, 15.48], [-6.02, 6.36, 15.57], [-4.5, 0.88, 16.0], [-4.51, 5.02, 16.78], [-3.0, 6.74, 17.3], [-4.53, 2.84, 17.3], [-6.05, 3.64, 17.86], [-4.52, 6.96, 18.09], [-3.06, 1.46, 18.52], [-1.51, 2.58, 6.89], [-0.0, 4.21, 7.14], [-1.51, 0.44, 7.61], [-0.0, 1.18, 7.87], [-1.51, 4.58, 7.83], [-12.04, 6.18, 8.51], [-0.0, 3.13, 9.25], [-1.51, 4.82, 9.67], [-0.0, 0.98, 9.81], [-1.51, 1.8, 10.47], [-0.0, 5.08, 10.52], [-1.5, 6.81, 10.98], [-1.5, 3.75, 11.76], [-0.0, 5.48, 12.23], [-1.5, 1.61, 12.3], [-3.01, 2.42, 12.99], [-1.5, 5.74, 13.06], [-0.0, 0.27, 13.53], [-3.01, 4.4, 14.29], [-1.5, 6.11, 14.76], [-12.04, 2.24, 14.83], [-1.51, 3.06, 15.51], [-3.0, 6.36, 15.59], [-1.51, 0.9, 16.06], [-1.5, 5.04, 16.85], [-12.03, 6.73, 17.33], [-1.52, 2.82, 17.34], [-3.07, 3.7, 17.93], [-1.51, 6.96, 18.31], [-12.03, 1.49, 18.41], [-10.54, 2.58, 6.89], [-9.03, 4.21, 7.14], [-10.54, 0.44, 7.61], [-9.03, 1.18, 7.87], [-10.53, 4.58, 7.83], [-9.03, 6.18, 8.51], [-9.03, 3.13, 9.25], [-10.53, 4.82, 9.67], [-9.03, 0.98, 9.81], [-10.54, 1.8, 10.47], [-9.03, 5.08, 10.52], [-10.53, 6.81, 10.98], [-10.53, 3.75, 11.76], [-9.03, 5.48, 12.23], [-10.53, 1.61, 12.3], [-12.04, 2.42, 12.99], [-10.53, 5.74, 13.06], [-9.03, 0.27, 13.53], [-12.04, 4.39, 14.3], [-10.54, 6.12, 14.76], [-9.03, 2.24, 14.83], [-10.53, 3.07, 15.52], [-12.04, 6.36, 15.61], [-10.53, 0.9, 16.05], [-10.51, 5.05, 16.84], [-9.02, 6.77, 17.29], [-10.51, 2.87, 17.39], [-12.04, 3.73, 17.99], [-10.48, 6.98, 18.23], [-8.94, 1.51, 18.53], [-8.01, 2.09, 31.51], [-4.56, 6.54, 30.56], [-5.98, 3.97, 30.55], [-7.4, 6.59, 30.59], [-3.97, 2.08, 30.2], [-3.57, 4.83, 29.4], [-7.91, 3.91, 29.4], [-6.51, 1.07, 29.39], [-6.01, 5.69, 28.5], [-2.5, 3.0, 27.99], [-3.99, 0.3, 28.01], [-5.49, 3.01, 28.03], [-8.01, 2.09, 27.3], [-7.56, 4.73, 26.56], [-6.0, 0.33, 26.55], [-4.46, 4.73, 26.55], [-4.01, 2.09, 25.9], [-6.5, 3.01, 25.19], [-8.02, 0.28, 25.2], [-3.52, 6.6, 25.21], [-6.02, 5.66, 24.45], [-5.49, 1.16, 23.74], [-4.07, 3.8, 23.72], [-2.54, 1.18, 23.8], [-7.97, 2.1, 23.1], [-4.49, 6.61, 22.43], [-6.0, 3.82, 22.22], [-7.53, 6.63, 22.38], [-3.92, 1.9, 21.45], [-3.49, 4.63, 21.36], [-7.45, 3.61, 19.6], [-6.73, 1.36, 20.8], [-5.93, 5.83, 20.3], [-1.63, 3.55, 19.5], [-3.07, 5.65, 19.2], [-4.66, 3.54, 19.45], [-1.99, 5.68, 31.51], [-10.58, 2.95, 30.56], [-12.0, 0.38, 30.55], [-1.38, 3.0, 30.59], [-9.99, 5.67, 30.2], [-9.59, 1.24, 29.4], [-1.89, 0.32, 29.4], [-0.49, 4.66, 29.39], [-12.03, 2.09, 28.5], [-8.52, 6.59, 27.99], [-10.01, 3.89, 28.01], [-11.51, 6.61, 28.03], [-1.99, 5.68, 27.3], [-1.55, 1.14, 26.56], [-12.02, 3.93, 26.55], [-10.48, 1.14, 26.55], [-10.03, 5.68, 25.9], [-0.48, 6.6, 25.19], [-2.0, 3.87, 25.2], [-9.54, 3.01, 25.21], [-12.03, 2.06, 24.52], [-11.54, 4.77, 23.84], [-9.99, 0.27, 23.79], [-8.52, 4.77, 23.81], [-2.06, 5.75, 23.22], [-10.39, 3.08, 22.58], [-12.0, 0.07, 22.57], [-1.64, 3.11, 22.63], [-9.99, 5.62, 21.66], [-9.44, 1.08, 20.97], [-1.88, 0.09, 20.71], [-0.54, 4.78, 21.3], [-12.03, 2.02, 20.93], [-8.91, 5.73, 19.22], [-10.46, 3.69, 19.57], [-12.0, 5.72, 19.24]], "relaxed_positions_A": [[-7.53, 2.58, 6.89], [-6.02, 4.21, 7.14], [-7.53, 0.44, 7.61], [-6.02, 1.18, 7.87], [-7.52, 4.58, 7.83], [-6.02, 6.18, 8.51], [-6.02, 3.13, 9.25], [-7.52, 4.82, 9.67], [-6.02, 0.98, 9.81], [-7.53, 1.8, 10.47], [-6.02, 5.08, 10.52], [-7.52, 6.81, 10.98], [-7.52, 3.75, 11.76], [-6.02, 5.48, 12.23], [-7.52, 1.61, 12.3], [-9.03, 2.42, 12.99], [-7.52, 5.74, 13.06], [-6.02, 0.27, 13.53], [-9.03, 4.4, 14.29], [-7.52, 6.12, 14.75], [-6.02, 2.24, 14.82], [-7.52, 3.04, 15.49], [-9.03, 6.37, 15.59], [-7.54, 0.9, 16.02], [-7.53, 5.05, 16.8], [-6.01, 6.69, 17.32], [-7.53, 2.86, 17.34], [-8.99, 3.76, 17.99], [-7.49, 6.99, 18.12], [-6.02, 1.46, 18.42], [-4.52, 2.58, 6.89], [-3.01, 4.21, 7.14], [-4.52, 0.44, 7.61], [-3.01, 1.18, 7.87], [-4.51, 4.58, 7.83], [-3.01, 6.18, 8.51], [-3.01, 3.13, 9.25], [-4.52, 4.82, 9.67], [-3.01, 0.98, 9.81], [-4.52, 1.8, 10.47], [-3.01, 5.08, 10.52], [-4.51, 6.81, 10.98], [-4.51, 3.75, 11.76], [-3.01, 5.48, 12.23], [-4.51, 1.61, 12.3], [-6.02, 2.42, 12.99], [-4.51, 5.74, 13.06], [-3.01, 0.27, 13.53], [-6.01, 4.39, 14.28], [-4.51, 6.12, 14.75], [-3.0, 2.24, 14.82], [-4.52, 3.04, 15.49], [-6.02, 6.37, 15.58], [-4.49, 0.89, 16.01], [-4.51, 5.03, 16.78], [-3.0, 6.74, 17.34], [-4.52, 2.84, 17.3], [-6.05, 3.63, 17.86], [-4.53, 6.97, 18.13], [-3.09, 1.45, 18.57], [-1.51, 2.58, 6.89], [-0.0, 4.21, 7.14], [-1.51, 0.44, 7.61], [-0.0, 1.18, 7.87], [-1.51, 4.58, 7.83], [-12.04, 6.18, 8.51], [-0.0, 3.13, 9.25], [-1.51, 4.82, 9.67], [-0.0, 0.98, 9.81], [-1.51, 1.8, 10.47], [-0.0, 5.08, 10.52], [-1.5, 6.81, 10.98], [-1.5, 3.75, 11.76], [0.0, 5.48, 12.23], [-1.5, 1.61, 12.3], [-3.01, 2.42, 12.99], [-1.5, 5.74, 13.06], [0.0, 0.27, 13.53], [-3.01, 4.39, 14.29], [-1.5, 6.13, 14.76], [-12.04, 2.25, 14.84], [-1.51, 3.06, 15.52], [-2.99, 6.37, 15.6], [-1.51, 0.9, 16.09], [-1.51, 5.04, 16.85], [-12.03, 6.74, 17.34], [-1.52, 2.83, 17.35], [-3.05, 3.7, 17.94], [-1.51, 6.97, 18.32], [-12.03, 1.5, 18.42], [-10.54, 2.58, 6.89], [-9.03, 4.21, 7.14], [-10.54, 0.44, 7.61], [-9.03, 1.18, 7.87], [-10.53, 4.58, 7.83], [-9.03, 6.18, 8.51], [-9.03, 3.13, 9.25], [-10.53, 4.82, 9.67], [-9.03, 0.98, 9.81], [-10.54, 1.8, 10.47], [-9.03, 5.08, 10.52], [-10.53, 6.81, 10.98], [-10.53, 3.75, 11.76], [-9.03, 5.48, 12.23], [-10.53, 1.61, 12.3], [-12.04, 2.42, 12.99], [-10.53, 5.74, 13.06], [-9.03, 0.27, 13.53], [-12.03, 4.39, 14.3], [-10.54, 6.13, 14.76], [-9.03, 2.24, 14.83], [-10.53, 3.06, 15.53], [-12.04, 6.38, 15.62], [-10.52, 0.91, 16.07], [-10.51, 5.06, 16.84], [-9.01, 6.78, 17.31], [-10.52, 2.87, 17.37], [-12.03, 3.73, 17.96], [-10.48, 7.0, 18.25], [-8.95, 1.52, 18.56], [-8.02, 2.06, 31.58], [-4.57, 6.51, 30.63], [-5.99, 3.94, 30.62], [-7.41, 6.56, 30.66], [-3.98, 2.05, 30.27], [-3.58, 4.8, 29.47], [-7.92, 3.88, 29.47], [-6.52, 1.04, 29.46], [-6.02, 5.65, 28.57], [-2.51, 2.97, 28.06], [-4.0, 0.27, 28.08], [-5.5, 2.98, 28.1], [-8.02, 2.05, 27.37], [-7.57, 4.7, 26.63], [-6.01, 0.3, 26.62], [-4.47, 4.7, 26.61], [-4.02, 2.05, 25.97], [-6.51, 2.98, 25.26], [-8.03, 0.25, 25.27], [-3.53, 6.57, 25.28], [-6.02, 5.62, 24.55], [-5.53, 1.12, 23.82], [-4.07, 3.78, 23.78], [-2.54, 1.17, 23.86], [-7.98, 2.08, 23.14], [-4.5, 6.54, 22.52], [-5.99, 3.82, 22.33], [-7.49, 6.59, 22.45], [-3.98, 1.88, 21.53], [-3.47, 4.62, 21.4], [-7.47, 3.59, 19.61], [-6.84, 1.23, 20.81], [-5.92, 5.75, 20.37], [-1.58, 3.6, 19.49], [-3.06, 5.63, 19.25], [-4.64, 3.53, 19.46], [-2.0, 5.65, 31.58], [-10.59, 2.92, 30.63], [-12.01, 0.35, 30.62], [-1.39, 2.97, 30.66], [-10.0, 5.64, 30.27], [-9.6, 1.2, 29.47], [-1.9, 0.29, 29.47], [-0.5, 4.63, 29.46], [-12.04, 2.06, 28.57], [-8.53, 6.56, 28.06], [-10.02, 3.86, 28.08], [-11.52, 6.57, 28.1], [-2.0, 5.65, 27.37], [-1.56, 1.11, 26.63], [-12.03, 3.89, 26.62], [-10.49, 1.1, 26.61], [-10.04, 5.65, 25.97], [-0.49, 6.57, 25.26], [-2.01, 3.84, 25.27], [-9.55, 2.98, 25.28], [-12.04, 2.03, 24.59], [-11.53, 4.71, 23.9], [-10.0, 0.24, 23.85], [-8.53, 4.74, 23.9], [-2.06, 5.72, 23.28], [-10.4, 3.04, 22.67], [-12.02, 0.09, 22.63], [-1.61, 3.07, 22.68], [-9.97, 5.56, 21.72], [-9.42, 1.02, 20.98], [-1.84, 0.13, 20.68], [-0.55, 4.77, 21.34], [-11.99, 2.04, 20.95], [-8.9, 5.74, 19.24], [-10.48, 3.72, 19.56], [-11.99, 5.69, 19.24]], "largest_force_eV_per_A": 0.046}, "notes_on_the_results": {"warnings": ["The joined cell has rearranged, moving an atom of V in V₃Sb by 2.1 Å, and another search could end elsewhere."]}, "run_times": ["structure search with the learned potential PET-MAD and D3 (192 atoms): 561 s on 16 vCPUs (AMD EPYC).", "r²SCAN+rVV10 relaxation of a slab in our DFT code, 3 runs (72 to 192 atoms): 85 to 275 s each on 16 vCPUs (Intel Xeon).", "r²SCAN+rVV10 single point of a slab in our DFT code (192 atoms): 350 s on 60 vCPUs (Intel Xeon).", "r²SCAN+rVV10 single point of a slab in our DFT code, 2 runs (72 to 120 atoms): 129 to 182 s each on 16 vCPUs (AMD EPYC, Intel Xeon)."]}